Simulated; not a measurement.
{"material": "Ba₀.₅Sr₀.₅TiO₃/NaTa₀.₅Nb₀.₅O₃ on NdGaO₃(001)", "family": "junctions of perovskite oxides", "design": {"substrate": "NdGaO3", "face": "001", "first": "Ba0.5Sr0.5TiO3", "second": "NaTa0.5Nb0.5O3"}, "junction": "Ba₀.₅Sr₀.₅TiO₃/NaTa₀.₅Nb₀.₅O₃ on NdGaO₃(001)", "structure": "perovskite", "substrate": "NdGaO₃", "face": "(001)", "method": {"program": "dft", "version": "0.2.0 for most permittivities and relaxations of superlattices", "settings": "PAW at 520 eV. Each layer is relaxed in r²SCAN as a strained bulk crystal. Its band edges are those of a dielectric-dependent hybrid, which is PBE0 with its share of exact exchange set once to the inverse of the layer's electronic permittivity in r²SCAN. r²SCAN adds the shifts from a finer k-mesh and from spin–orbit coupling. The potentials at the atoms of an r²SCAN superlattice line up the two layers, whose middles are held while the interfaces relax, and the barriers are the mean of its two interfaces'."}, "check_against_measurements": {"summary": "The barrier for holes was compared with five measured junctions (Schafranek et al., 2011; Treske et al., 2015; Baniecki et al., 2017; Kim et al., 2019; Hoffmann et al., 2026), which are too few for a verdict. Two of the five are photoemission values that their authors think 0.3 and 0.4 eV too small, and two more junctions were left out since laboratories disagree. Its mean error was 0.58 eV in a value, more than the measured values' mean size of 0.34 eV, and 0.43 eV in a change between two junctions, which beats predicting no change (0.73 eV) only through one of the five. Two barriers calculated as 1.1 eV were measured as 0.16 and 0.30 eV, and one calculated as −0.54 eV as 0.15 eV. HSE06, which hadn't been chosen beforehand, did better on the same five, with 0.37 eV in a value and 0.16 eV in a change. The barrier for electrons did worse than predicting no change, with a mean error of 1.2 eV on six junctions, whose values were derived from valence offsets and gaps, or from tunnelling fits that their authors call underestimates (Kim et al., 2017 and 2019; Cho et al., 2021). Alloys and the gaps are unchecked.", "properties": {"barrier for holes": {"bar": "missed, with too few cases, an error in a change of 0.43 eV, against a bar of 0.35 and 0.73 for predicting no change, and an error in a value of 0.58 eV, against a bar of 0.17", "least_change_taken_as_resolved": "0.75 eV"}}, "failed": {"barrier for electrons": "an error in a change of 0.83 eV, against a bar of 0.13 and 0.27 for predicting no change"}}, "warnings": "An alloy is one small ordered cell, the interfaces are undoped, and the atoms don't vibrate. Whether a layer could be grown, or would relax its strain, separate or take another structure, is untested. Each bulk layer keeps a centre of inversion, so a ferroelectric is calculated unpolarised. The superlattice's free planes can polarise. In five junctions with a titanate, barring their moves in the plane changed the r²SCAN line-up by up to 0.05 eV. Relaxed in the DFT code's r²SCAN, eleven alloys' lattice constants lay from 0.1% below to 0.8% above the interpolated ones, so an alloy's strains can be out by that much. Two B cations in equal amounts are in rock-salt order, whose gap may be far from a random alloy's. The layers share an AO plane at one interface and a BO₂ plane at the other, and the barriers are the mean of the two. Those planes leave no charge even where the cations' valences differ, so any electron gas is left out.", "definitions": "The barrier for electrons is the second layer's conduction edge less the first's, and that for holes is the first's valence edge less the second's. Of the four methods, the last is the result, and the only one that the check against measurements speaks of. The substrate only sets the lattice in the plane. Strain is positive under tension, against a lattice that in an alloy is interpolated linearly between calculated ones.", "barriers_from_the_first_layer_into_the_second_eV": {"r²SCAN": {"electrons": 0.11, "holes": 0.492}, "HSE06": {"electrons": -0.007, "holes": 0.475}, "dielectric-dependent hybrid": {"electrons": 0.106, "holes": 0.603}, "that hybrid with spin–orbit coupling": {"electrons": 0.059, "holes": 0.607}}, "calculated_alignment": "between straddling and staggered, as one barrier is under 0.1 eV", "layers": [{"material": "Ba₀.₅Sr₀.₅TiO₃", "is_an_ordered_model_of_an_alloy": true, "strains_along_the_cell_vectors_in_the_plane_percent": [-2.08, -2.08], "principal_strains_in_the_plane_percent": [-2.08, -2.08], "strain_along_the_growth_percent": 1.47, "mean_bonds_A": {"Ti–O": 1.957}, "mean_B_O_B_angles_degrees": {"in the plane": 178.3, "across the plane": 180.0}, "electronic_permittivity_r2scan": 5.81, "share_of_exact_exchange": 0.172, "orbitals_of_the_edges_r2scan": {"valence": {"O 2p": 0.999}, "conduction": {"Ti 3d": 1.0}}, "gap_eV": {"r²SCAN": 2.201, "HSE06": 3.28, "dielectric-dependent hybrid": 3.309, "that hybrid with spin–orbit coupling": 3.298}, "structure_before_relaxing_A": {"symbols": ["O", "O", "O", "O", "O", "O", "O", "O", "O", "O", "O", "O", "Ti", "Ti", "Ti", "Ti", "Ba", "Sr", "Ba", "Sr"], "cell": [[5.47, 0.0, 0.0], [0.0, 5.47, 0.0], [0.0, 0.0, 8.000097]], "positions": [[1.23075, 1.50425, -0.199997], [3.96575, 1.23075, 0.199997], [1.50425, 4.23925, -0.199997], [4.23925, 3.96575, 0.199997], [0.273507, 0.0, 2.000024], [2.461493, 2.735, 2.000024], [1.23075, 1.50425, 4.200046], [3.96575, 1.23075, 3.800051], [1.50425, 4.23925, 4.200046], [4.23925, 3.96575, 3.800051], [-0.273507, 0.0, 6.000073], [3.008507, 2.735, 6.000073], [0.0, 0.0, 0.0], [2.735, 2.735, 0.0], [0.0, 0.0, 4.000049], [2.735, 2.735, 4.000049], [2.735, 0.0, 2.000024], [0.0, 2.735, 2.000024], [2.735, 0.0, 6.000073], [0.0, 2.735, 6.000073]]}, "structure_after_relaxing_A": {"symbols": ["O", "O", "O", "O", "O", "O", "O", "O", "O", "O", "O", "O", "Ti", "Ti", "Ti", "Ti", "Ba", "Sr", "Ba", "Sr"], "cell": [[5.47, 0.0, 0.0], [0.0, 5.47, 0.0], [0.0, 0.0, 8.01585]], "positions": [[1.346929, 1.388078, 8.015892], [4.122656, 1.38767, 8e-06], [1.347344, 4.08233, 8.015842], [4.123071, 4.081922, -4.1e-05], [-7e-06, -5.7e-05, 2.003963], [2.735, 2.734999, 2.003963], [1.346929, 1.388078, 4.007884], [4.122656, 1.38767, 4.007917], [1.347344, 4.08233, 4.007933], [4.123071, 4.081922, 4.007966], [5.470007, 5.7e-05, 6.011888], [2.735, 2.735001, 6.011888], [-0.0, -0.0, -0.0], [2.735, 2.735, -0.0], [-0.0, -0.0, 4.007925], [2.735, 2.735, 4.007925], [2.735004, -1e-06, 2.003963], [-1.2e-05, 2.734978, 2.003963], [2.734996, 1e-06, 6.011888], [1.2e-05, 2.735022, 6.011888]]}}, {"material": "NaTa₀.₅Nb₀.₅O₃", "is_an_ordered_model_of_an_alloy": true, "strains_along_the_cell_vectors_in_the_plane_percent": [-0.38, -0.38], "principal_strains_in_the_plane_percent": [-0.38, -0.38], "strain_along_the_growth_percent": 0.3, "mean_bonds_A": {"Ta–O": 1.98, "Nb–O": 1.982}, "mean_B_O_B_angles_degrees": {"in the plane": 155.5, "across the plane": 158.1}, "electronic_permittivity_r2scan": 5.14, "share_of_exact_exchange": 0.195, "orbitals_of_the_edges_r2scan": {"valence": {"O 2p": 0.99}, "conduction": {"O 2p": 0.023, "Ta 5d": 0.409, "Nb 4d": 0.567}}, "gap_eV": {"r²SCAN": 2.803, "HSE06": 3.749, "dielectric-dependent hybrid": 4.018, "that hybrid with spin–orbit coupling": 3.965}, "structure_before_relaxing_A": {"symbols": ["O", "O", "O", "O", "O", "O", "O", "O", "O", "O", "O", "O", "Ta", "Nb", "Nb", "Ta", "Na", "Na", "Na", "Na"], "cell": [[5.47, 0.0, 0.0], [0.0, 5.47, 0.0], [0.0, 0.0, 7.783875]], "positions": [[1.23075, 1.50425, -0.194583], [3.96575, 1.23075, 0.194583], [1.50425, 4.23925, -0.194583], [4.23925, 3.96575, 0.194583], [0.273519, 0.0, 1.945969], [2.461481, 2.735, 1.945969], [1.23075, 1.50425, 4.086521], [3.96575, 1.23075, 3.697355], [1.50425, 4.23925, 4.086521], [4.23925, 3.96575, 3.697355], [-0.273519, 0.0, 5.837906], [3.008519, 2.735, 5.837906], [0.0, 0.0, 0.0], [2.735, 2.735, 0.0], [0.0, 0.0, 3.891938], [2.735, 2.735, 3.891938], [2.735, 0.0, 1.945969], [0.0, 2.735, 1.945969], [2.735, 0.0, 5.837906], [0.0, 2.735, 5.837906]]}, "structure_after_relaxing_A": {"symbols": ["O", "O", "O", "O", "O", "O", "O", "O", "O", "O", "O", "O", "Ta", "Nb", "Nb", "Ta", "Na", "Na", "Na", "Na"], "cell": [[5.47, 0.0, 0.0], [0.0, 5.47, 0.0], [-0.000231, 0.0, 7.789601]], "positions": [[1.136069, 1.595304, 7.521644], [3.872908, 1.138992, 0.267857], [1.596861, 4.331008, 7.521744], [4.3337, 3.874696, 0.267957], [0.367666, 0.07997, 1.946052], [2.367218, 2.81497, 1.948748], [1.137792, 1.596008, 4.162658], [3.871184, 1.139696, 3.626843], [1.598585, 4.330304, 4.162757], [4.331977, 3.873992, 3.626943], [5.102103, -0.07997, 5.843549], [3.102551, 2.65503, 5.840852], [-0.0, 0.0, -0.0], [2.735, 2.735, 0.0], [-0.000115, 0.0, 3.8948], [2.734885, 2.735, 3.8948], [2.747795, -0.137955, 1.947362], [-0.01291, 2.597045, 1.947438], [2.721974, 0.137955, 5.842238], [0.01268, 2.872955, 5.842163]]}}], "superlattice": {"thicknesses_A": {"Ba₀.₅Sr₀.₅TiO₃": 22.0, "NaTa₀.₅Nb₀.₅O₃": 25.3}, "atoms_held": [1, 3, 6, 8, 11, 14, 17, 20, 23, 26, 29, 31, 34, 36, 39, 42, 45, 48, 51, 53, 56, 59, 63, 66, 70, 73, 76, 79, 82, 85, 89, 92, 95, 98, 102, 105, 108, 111, 115, 118], "structure_before_relaxing_A": {"symbols": ["O", "O", "O", "O", "O", "O", "O", "O", "O", "O", "O", "O", "O", "O", "O", "O", "O", "O", "O", "O", "O", "O", "O", "O", "O", "O", "O", "O", "O", "O", "O", "O", "O", "Ti", "Ti", "Ti", "Ti", "Ti", "Ti", "Ti", "Ti", "Ti", "Ti", "Ti", "Ba", "Ba", "Ba", "Sr", "Sr", "Sr", "Ba", "Ba", "Sr", "Sr", "Sr", "O", "O", "O", "O", "O", "O", "O", "O", "O", "O", "O", "O", "O", "O", "O", "O", "O", "O", "O", "O", "O", "O", "O", "O", "O", "O", "O", "O", "O", "O", "O", "O", "O", "O", "O", "O", "O", "O", "O", "Ta", "Ta", "Ta", "Nb", "Nb", "Nb", "Nb", "Nb", "Nb", "Nb", "Ta", "Ta", "Ta", "Na", "Na", "Na", "Na", "Na", "Na", "Na", "Na", "Na", "Na", "Na", "Na", "Na"], "cell": [[5.47, 0.0, 0.0], [0.0, 5.47, 0.0], [-0.000751, 0.0, 47.359791]], "positions": [[1.346929, 1.388078, 4.2e-05], [1.346929, 1.388078, 8.015892], [1.346929, 1.388078, 16.031742], [4.122656, 1.38767, 8.015858], [4.122656, 1.38767, 16.031708], [1.346593, 4.08233, 47.359782], [1.347344, 4.08233, 8.015842], [1.347344, 4.08233, 16.031692], [4.123071, 4.081922, 8.015809], [4.123071, 4.081922, 16.031659], [-7e-06, 5.469943, 2.003963], [-7e-06, 5.469943, 10.019813], [-7e-06, 5.469943, 18.035663], [2.735, 2.734999, 2.003963], [2.735, 2.734999, 10.019813], [2.735, 2.734999, 18.035663], [1.346929, 1.388078, 4.007884], [1.346929, 1.388078, 12.023734], [1.346929, 1.388078, 20.039584], [4.122656, 1.38767, 4.007917], [4.122656, 1.38767, 12.023767], [4.122656, 1.38767, 20.039617], [1.347344, 4.08233, 4.007933], [1.347344, 4.08233, 12.023783], [1.347344, 4.08233, 20.039633], [4.123071, 4.081922, 4.007966], [4.123071, 4.081922, 12.023816], [4.123071, 4.081922, 20.039666], [7e-06, 5.7e-05, 6.011888], [7e-06, 5.7e-05, 14.027738], [2.735, 2.735001, 6.011888], [2.735, 2.735001, 14.027738], [2.735, 2.735001, 22.043588], [0.0, 0.0, -0.0], [0.0, 0.0, 8.01585], [0.0, 0.0, 16.0317], [2.735, 2.735, 8.01585], [2.735, 2.735, 16.0317], [0.0, 0.0, 4.007925], [0.0, 0.0, 12.023775], [0.0, 0.0, 20.039625], [2.735, 2.735, 4.007925], [2.735, 2.735, 12.023775], [2.735, 2.735, 20.039625], [2.735004, 5.469999, 2.003963], [2.735004, 5.469999, 10.019813], [2.735004, 5.469999, 18.035663], [-1.2e-05, 2.734978, 2.003963], [-1.2e-05, 2.734978, 10.019813], [-1.2e-05, 2.734978, 18.035663], [2.734996, 1e-06, 6.011888], [2.734996, 1e-06, 14.027738], [1.2e-05, 2.735022, 6.011888], [1.2e-05, 2.735022, 14.027738], [1.2e-05, 2.735022, 22.043588], [1.136242, 1.595304, 23.723031], [1.136011, 1.595304, 31.512632], [1.13578, 1.595304, 39.302233], [3.87285, 1.138992, 24.258845], [3.872619, 1.138992, 32.048446], [3.872388, 1.138992, 39.838047], [3.872908, 1.138992, 0.267857], [1.597034, 4.331008, 23.723131], [1.596803, 4.331008, 31.512732], [1.596572, 4.331008, 39.302333], [4.333642, 3.874696, 24.258945], [4.333411, 3.874696, 32.048546], [4.33318, 3.874696, 39.838147], [4.3337, 3.874696, 0.267957], [0.367608, 0.07997, 25.93704], [0.367377, 0.07997, 33.726641], [0.367146, 0.07997, 41.516242], [2.36716, 2.81497, 25.939736], [2.366929, 2.81497, 33.729337], [2.366698, 2.81497, 41.518938], [1.137734, 1.596008, 28.153646], [1.137503, 1.596008, 35.943247], [1.137272, 1.596008, 43.732848], [3.871126, 1.139696, 27.617831], [3.870895, 1.139696, 35.407432], [3.870664, 1.139696, 43.197033], [1.598527, 4.330304, 28.153745], [1.598296, 4.330304, 35.943346], [1.598065, 4.330304, 43.732947], [4.331919, 3.873992, 27.617931], [4.331688, 3.873992, 35.407532], [4.331457, 3.873992, 43.197133], [5.102276, 5.39003, 22.044936], [5.102045, 5.39003, 29.834537], [5.101814, 5.39003, 37.624138], [5.101583, 5.39003, 45.413739], [3.102493, 2.65503, 29.83184], [3.102262, 2.65503, 37.621441], [3.102031, 2.65503, 45.411042], [-5.8e-05, 0.0, 23.990988], [-0.000289, 0.0, 31.780589], [-0.00052, 0.0, 39.57019], [2.734942, 2.735, 23.990988], [2.734711, 2.735, 31.780589], [2.73448, 2.735, 39.57019], [2.735, 2.735, 0.0], [-0.000173, 0.0, 27.885788], [-0.000404, 0.0, 35.675389], [-0.000635, 0.0, 43.46499], [2.734827, 2.735, 27.885788], [2.734596, 2.735, 35.675389], [2.734365, 2.735, 43.46499], [2.747737, 5.332045, 25.93835], [2.747506, 5.332045, 33.727951], [2.747275, 5.332045, 41.517552], [5.457032, 2.597045, 25.938426], [5.456801, 2.597045, 33.728027], [5.45657, 2.597045, 41.517628], [2.722147, 0.137955, 22.043625], [2.721916, 0.137955, 29.833226], [2.721685, 0.137955, 37.622827], [2.721454, 0.137955, 45.412428], [0.012622, 2.872955, 29.833151], [0.012391, 2.872955, 37.622752], [0.01216, 2.872955, 45.412353]]}, "structure_after_relaxing_A": {"symbols": ["O", "O", "O", "O", "O", "O", "O", "O", "O", "O", "O", "O", "O", "O", "O", "O", "O", "O", "O", "O", "O", "O", "O", "O", "O", "O", "O", "O", "O", "O", "O", "O", "O", "Ti", "Ti", "Ti", "Ti", "Ti", "Ti", "Ti", "Ti", "Ti", "Ti", "Ti", "Ba", "Ba", "Ba", "Sr", "Sr", "Sr", "Ba", "Ba", "Sr", "Sr", "Sr", "O", "O", "O", "O", "O", "O", "O", "O", "O", "O", "O", "O", "O", "O", "O", "O", "O", "O", "O", "O", "O", "O", "O", "O", "O", "O", "O", "O", "O", "O", "O", "O", "O", "O", "O", "O", "O", "O", "O", "Ta", "Ta", "Ta", "Nb", "Nb", "Nb", "Nb", "Nb", "Nb", "Nb", "Ta", "Ta", "Ta", "Na", "Na", "Na", "Na", "Na", "Na", "Na", "Na", "Na", "Na", "Na", "Na", "Na"], "cell": [[5.47, 0.0, 0.0], [0.0, 5.47, 0.0], [-0.000751, 0.0, 47.359791]], "positions": [[1.515782, 1.181304, -0.129665], [1.346929, 1.388078, 8.015892], [1.344573, 1.382186, 16.019944], [4.122656, 1.38767, 8.015858], [4.119594, 1.385169, 16.048376], [1.243708, 3.945308, 47.298091], [1.347344, 4.08233, 8.015842], [1.341978, 4.075958, 16.00867], [4.123071, 4.081922, 8.015809], [4.117695, 4.077154, 16.039031], [0.063545, 5.44866, 2.05175], [-7e-06, 5.469943, 10.019813], [0.036152, 5.446213, 18.028734], [2.640893, 2.71218, 2.002843], [2.735, 2.734999, 10.019813], [2.682725, 2.744266, 18.033082], [1.336508, 1.38975, 4.056586], [1.346929, 1.388078, 12.023734], [1.386162, 1.362246, 20.084984], [4.106543, 1.372488, 3.998724], [4.122656, 1.38767, 12.023767], [4.169875, 1.411995, 19.9356], [1.354754, 4.074975, 4.055737], [1.347344, 4.08233, 12.023783], [1.372364, 4.080395, 20.121426], [4.12394, 4.055258, 3.9974], [4.123071, 4.081922, 12.023816], [4.136485, 4.082098, 19.992399], [-0.012787, -0.005952, 6.033723], [7e-06, 5.7e-05, 14.027738], [2.749752, 2.731071, 6.018251], [2.735, 2.735001, 14.027738], [2.884645, 2.640592, 22.02867], [-0.034045, 0.023951, -0.084459], [0.0, 0.0, 8.01585], [0.003938, 0.004454, 16.027799], [2.735, 2.735, 8.01585], [2.729511, 2.741802, 16.021585], [0.000812, 0.012839, 3.983484], [-0.0, 0.0, 12.023775], [-0.02242, 0.022358, 20.023103], [2.720025, 2.743138, 4.055996], [2.735, 2.735, 12.023775], [2.72883, 2.746004, 20.012926], [2.735544, 5.47118, 2.040385], [2.735004, 5.469999, 10.019813], [2.735522, 5.473905, 18.048398], [-0.015567, 2.761, 2.072667], [-1.2e-05, 2.734978, 10.019813], [-0.007167, 2.743525, 18.011897], [2.734147, -0.000489, 6.023958], [2.734996, 1e-06, 14.027738], [-0.004722, 2.737658, 6.029652], [1.2e-05, 2.735022, 14.027738], [0.009625, 2.757763, 21.848471], [1.064098, 1.673804, 23.875944], [1.136011, 1.595304, 31.512632], [1.137805, 1.593906, 39.294891], [3.848755, 1.11902, 24.202875], [3.872619, 1.138992, 32.048446], [3.865578, 1.136226, 39.83514], [4.275292, 1.460322, 0.1714], [1.641144, 4.382303, 23.729971], [1.596803, 4.331008, 31.512732], [1.59721, 4.331214, 39.293597], [4.382472, 3.836146, 24.103344], [4.333411, 3.874696, 32.048546], [4.338551, 3.867551, 39.833598], [4.044201, 4.166806, 0.125017], [0.316338, 0.008976, 25.934637], [0.367377, 0.07997, 33.726641], [0.359835, 0.09528, 41.506225], [2.448028, 2.865629, 25.93773], [2.366929, 2.81497, 33.729337], [2.363981, 2.83763, 41.501308], [1.146205, 1.586966, 28.10512], [1.137503, 1.596008, 35.943247], [1.084541, 1.663433, 43.681595], [3.858581, 1.107982, 27.622986], [3.870895, 1.139696, 35.407432], [3.84976, 1.151362, 43.208781], [1.61983, 4.329856, 28.159926], [1.598296, 4.330304, 35.943346], [1.63911, 4.390609, 43.681017], [4.380381, 3.827526, 27.671374], [4.331688, 3.873992, 35.407532], [4.334401, 3.890976, 43.212925], [5.277622, 5.51328, 22.022023], [5.110626, 5.401015, 29.83678], [5.101814, 5.39003, 37.624138], [5.200685, 5.445632, 45.407453], [3.097231, 2.634202, 29.836318], [3.102262, 2.65503, 37.621441], [3.015428, 2.711638, 45.385794], [0.051009, -0.030776, 23.967125], [-0.000289, 0.0, 31.780589], [-0.011445, 0.006902, 39.571658], [2.753786, 2.682713, 23.973622], [2.734711, 2.735, 31.780589], [2.728434, 2.745805, 39.548206], [2.725029, 2.737732, -0.056553], [-0.029827, 0.038081, 27.884159], [-0.000404, 0.0, 35.675389], [0.025688, -0.070975, 43.462336], [2.741871, 2.787486, 27.891085], [2.734596, 2.735, 35.675389], [2.697386, 2.666623, 43.41784], [2.720011, 5.351882, 25.926191], [2.747506, 5.332045, 33.727951], [2.751839, 5.31083, 41.516641], [5.496422, 2.640966, 25.935812], [5.456801, 2.597045, 33.728027], [5.438634, 2.566746, 41.523025], [2.768088, 0.008956, 21.800267], [2.712722, 0.16167, 29.833763], [2.721685, 0.137955, 37.622827], [2.771006, 0.009327, 45.442696], [0.018368, 2.882738, 29.818727], [0.012391, 2.872955, 37.622752], [-0.045604, 2.745097, 45.484106]]}}, "run_times": ["r²SCAN relaxation of a strained layer in the DFT code, 4 runs (20 atoms): 25 to 44 s each on 16 vCPUs (AMD EPYC, Intel Xeon).", "r²SCAN bands and permittivity of a strained layer in the DFT code, 2 runs (20 atoms): 62 to 220 s each on 16 vCPUs (AMD EPYC, Intel Xeon).", "r²SCAN, HSE06, dielectric-dependent hybrid and spin–orbit levels of a strained layer in the DFT code, 2 runs (20 atoms): 224 to 237 s each on 16 vCPUs (Intel Xeon).", "r²SCAN relaxation of the superlattice (120 atoms): 234 s on 16 vCPUs (AMD EPYC)."]}